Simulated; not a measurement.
{"title": "Selective deposition: Mo(CO)₆ [hexacarbonylmolybdenum] on a layer of the inhibitor MeSO₃H [methanesulfonic acid] on bare TiN(100)", "layer": {"each_molecule_binds_by": "MeSO₃H → CH₃SO₃* + ½ H₂", "molecules_in_the_full_cell": 10, "molecules_per_nm2": 5.6, "note": "The layer is taken as given here, whether or not it would form and last at a process's temperature."}, "notation": "A star marks what is bound to the surface, and an inhibitor's group is written as its formula in square brackets.", "series": [{"series": "Selective deposition: Mo(CO)₆ [hexacarbonylmolybdenum] on a layer of MeSO₃H [methanesulfonic acid] on each surface", "what_changes": "the surface"}, {"series": "Selective deposition: each precursor on a layer of MeSO₃H [methanesulfonic acid] on bare TiN(100)", "what_changes": "the precursor"}, {"series": "Selective deposition: Mo(CO)₆ [hexacarbonylmolybdenum] on a layer of each inhibitor on bare TiN(100)", "what_changes": "the inhibitor"}], "method": {"slab": "The slab was cut from the bulk crystal, with 4 atomic layers. The lowest 2 are held at the bulk's places. Its pattern was then repeated in a wider cell. Learned potentials proposed the layer's packing. For this record DFT relaxed all but the 80 held atoms of the slab's 240 (Ti₈₀C₁₀H₃₀N₈₀S₁₀O₃₀), in a periodic cell of 13.36 by 13.36 Å at 90° (1.78 nm²) that is 30 Å high. Those atoms and that height are the full layer's.", "dft": "Plane-wave PAW DFT, with a cutoff of 540 eV (around which the plane waves fade out), a 2×2 mesh of k-points shifted from Γ by 0.5 and 0.5 of a step, Gaussian smearing of 0.2 eV and a dipole correction. Each gas is one molecule in a box, at the same cutoff. Structures were converged on r²SCAN+rVV10's own forces, to 0.05 eV/Å, or at worst 0.1, unless a doubt says otherwise, by our optimiser, in which a learned potential only chooses the next point. Each energy is then a single point with a search for lower electronic states, magnetic ones included. The values in optB88-vdW and rev-vdW-DF2 are such single points on r²SCAN+rVV10's structures, and not those methods' own minima or saddles.", "search": "The structures were proposed by the potential PET-MAD (PET-MAD-S 1.6, learned from r²SCAN without spin), with D3(BJ) added. For binding, the whole precursor was dropped on the layer from up to 40 starts, and the lowest were briefly annealed with the layer. A reaction's own start counts as bound too, unless the potential's way in to it has a hump that would hinder it. A lower start behind such a hump is noted, or listed as a reaction if it binds by over 1.8 eV. Each search's energies count from the lowest, in DFT, of a few forms of the layer alone, among them any lower one that it had itself made. These reactions were searched, unless a note says otherwise: the sort that is fastest on the clean face and up to two others, at the roomiest places that the layer leaves, and the likeliest of a few sorts of attack on the inhibitor. For each, the precursor was lowered into the layer from up to 40 starts, held with its bonds half made, and annealed. The lowest structures were climbed to saddles, or scanned along those bonds. Where the top was low, the precursor was also drawn back out by stages, to look for a higher point on its way in. DFT then converged the best path's top and its products, but didn't follow the path between them. A saddle has a negative curvature in DFT along the reacting bonds, and may have soft unstable motions besides. Where none was reached, the top is a structure that springs held, without the springs' energy, which can lie above or below the true saddle. Where the way in has a top too, the values are for the one whose free energy at 500 K is estimated to be higher, and each rate takes whichever is higher by its own method and temperature. A second learned potential also annealed some of the best structures, and its structure is used where DFT found that clearly lower. A lower pose or path, or another reaction altogether, may exist.", "states": "All of these are r²SCAN+rVV10's, unless a key names another method. An atom's number is its place in the cell, and a bonded neighbour is any atom within about 1.3 times the sum of the covalent radii, which at a saddle can be a mere contact. Energies count from the surface before the step, with any arriving gas far away. The dipole is the whole cell's, and is positive where its positive end is on top. The room above a site is the mean distance to the inhibitors' nearest heavy atom from points 1.5, 3 and 4.5 Å above it, each counted up to 6 Å. Positions are those of the precursor and the atoms that hold it, with the vacuum along +z.", "rates": "Rates are by transition-state theory, from each named method's energies on r²SCAN+rVV10's structures, with a value for each temperature. The spread is the range of the methods' logarithms. rev-vdW-DF2 and optB88-vdW are close kin, so their agreement shows little. Gases are ideal, with their translation, rigid rotation, symmetry number and spin. Estimated vibrations come from a rule of ours, which turns a gas's rigid motions into soft vibrations and is fitted to calculated ones, so their prefactors are only typical ones. On 919 calculated states, most of them outside that fit, it misses the free energy's thermal part by 12% on average (about 13-fold in a rate at 280 °C), and by far more with bulky ligands, so it's shifted to match a like calculated state where there is one. For a bulky precursor that is bonded or reacting on an insulator's layer, that shift instead comes from fits of ours to how tightly its structure is held, made on about 4,000 calculated states. With each face left out in turn, they miss those states' thermal part by 5% on average (about threefold in a rate at 250 °C). They're less sure in the most crowded states, and at a top that is no saddle. On a conductor's layer the same fits are used, and are less sure, since they were made on insulators. They're corrected there by half of their mean miss on the clean face, for that precursor or else for others. Every site is taken to cover 0.2 nm², to match the calculated one, to ignore its neighbours and to trap each molecule that strikes it while it's empty. Desorption follows from that by detailed balance. “At once” marks a constant over kT/h, about 10¹³ s⁻¹, where this theory fails and no spread is given. A reaction's rate is how fast an unreacted site is converted for good, if that were its only reaction. A product can fall back until its by-product leaves, or until a further step uses it up, which is assumed to take a second. Only the time that a site spends unreacted is counted, so a rate can exceed that step's. The rate includes the wait for a molecule, so it can't exceed the collisions, and methods that all reach that limit may still differ on the barrier. Tunnelling, other conformers and a weakly bound molecule's free gliding are left out, so the spread isn't the whole error. These are single steps on an ideal face, and not rates of growth."}, "known_errors": ["This method's transition states missed our check against measurements: r²SCAN+rVV10 put 18 of 19, mostly of small molecules on silicon and metals, lower against the gas than experiments do, and was off by 0.38 eV on average (76% of their mean size, or 3.7 decades in a rate at 250 °C), and rev-vdW-DF2 by 0.30 eV (59%). A second check judged r²SCAN+rVV10's mean errors by pass marks that we fixed beforehand. Its measurements are mostly of small molecules, and its desorptions mostly of weakly bound ones, near 200 K. The 55 free-energy barriers to desorption from metals were 22% off, mostly too high, which passes, but is no better than guessing one value for all (rev-vdW-DF2 was 30% off, mostly too low, and misses). Without Au and Ag r²SCAN+rVV10's error is 32%, which would miss. The 31 on bare oxides and graphite were 18% off, which passes (rev-vdW-DF2 was 29% off, and misses). The 20 prefactors of desorption were 1.5 decades off, mostly too high, which only just passes, but is no better than guessing one value for all. The 16 free-energy barriers to a first reaction on metals were 26% off, mostly too low, which misses (rev-vdW-DF2 was 26% off, mostly too low, and misses). The 14 free-energy barriers to a layer's decomposition on metals were 51% off, mostly too high, which misses, and is no better than guessing one value for all (rev-vdW-DF2 was 50% off, and misses). The worst was four times too high, in a perfect layer that left its fragments no free site, and 3 more layers gave no value. The 10 chances that a precursor reacts at a collision were 4.2 decades off, too high in 8, which misses, and is no better than guessing one value for all (rev-vdW-DF2 was 4.0 decades off, too high in 8, and misses). About half of those references are our estimates from the dose that saturates a face, whereas the calculation is for its best site. The 12 chances that H₂ or CH₄ reacts at a collision with a metal were 1.6 decades off, too high in 12, which passes (rev-vdW-DF2 was 1.0 decades off, too high in 10, and passes). The 43 full layers' densities were 27% off, which misses. On metals the outcome was right for 42 of 43 molecules that react on heating, and 18 of 27 that leave whole, which misses. Another 5 of its slowest cases hadn't ended. No rate was checked for a precursor of Mo, Ru or Hf, on a native oxide, or for any precursor on a layer.", "The layer is one packing in a small periodic cell, on an ideal slab, and a missing molecule repeats in every cell. A real layer has a range of gaps, and boundaries and dirt, and can spread aside to make room. A co-reactant can also change it, as by hydrolysing a silane's remaining ligands. So these numbers don't say whether a real film grows. No barrier in a layer has been checked against a measurement.", "Forty cases on layers were searched again, from another seed and with twice the effort. In r²SCAN+rVV10, 76 bound states moved by 0.06 eV on average (5% of the binding), and three were lower by 0.2 to 0.9 eV. 126 reactions' tops moved by 0.15 eV (13% of their mean distance from the gas's level): 12 were lower by 0.2 to 1.3 eV, and 14 higher by 0.2 to 1.0. So the fastest rate at 250 °C moved over a hundredfold on 17 of 75 faces. Both searches share their potentials and their rules for sites, and can miss the same path.", "Outside the rates, energies are electronic ones, extrapolated to no smearing, with no zero-point, thermal or entropy terms and no spin–orbit coupling. They hold for this slab and coverage, and the slab's size wasn't varied for this case.", "These are calculated steps on ideal slabs, and no forecast of whether or where a film grows, even where the methods agree. A rule that we built on such steps called 22 of 50 published cases of selective deposition rightly (44%), where always saying “no selectivity” gets 25."], "on_the_full_layer": {"the_layer_alone": {"room_above_the_roomiest_site_Å": 1.2, "work_function_eV": 4.0, "dipole_e_Å": -1.51}, "binding": {"value": {"quantity": "adsorption energy of the whole precursor, which is negative where it binds", "eV": {"r²SCAN+rVV10": -0.36, "optB88-vdW": -0.47, "rev-vdW-DF2": -0.29}, "agreement": "The slab's 3 methods with dispersion agree on the sign, and span 0.18 eV, or 50% of r²SCAN+rVV10's value."}, "held_by": "no bond or hydrogen bond, going by distances", "shortest_distances_Å": {"its O to an inhibitor's H": 2.55}, "height_of_its_Mo_above_the_undisturbed_layer's_highest_heavy_atom_Å": 4.3, "bader_charge_of_the_bound_molecule_e": -0.01}, "reactions": [{"sort": "scission of its Mo–CO bond", "equation": "Mo(CO)₆ → Mo(CO)₅* + CO*"}, {"sort": "an attack at a lone pair of the inhibitor's O", "equation": "[CH₃O₃S]* + Mo(CO)₆ → [CH₃O₃S]Mo(CO)₅* + CO", "outcome": "DFT converged a saddle, which in the learned potential leads from the whole precursor to the products. On the way in between the inhibitors, the potential found no hump that lay above both its own top of the reaction and a level 1.1 eV under the gas.", "doubts": ["Its by-product was started where a simple model of dispersion holds it well, so it may bind more strongly elsewhere on the surface."], "values": [{"quantity": "energy of the saddle, from the layer and the gas apart", "eV": {"r²SCAN+rVV10": 1.12, "optB88-vdW": 0.97, "rev-vdW-DF2": 1.24}, "agreement": "The slab's 3 methods with dispersion agree on the sign, and span 0.27 eV, or 24% of r²SCAN+rVV10's value."}, {"quantity": "barrier, from the bound precursor to the saddle", "eV": {"r²SCAN+rVV10": 1.49, "optB88-vdW": 1.44, "rev-vdW-DF2": 1.53}, "agreement": "The slab's 3 methods with dispersion span 0.09 eV, or 6% of r²SCAN+rVV10's value."}, {"quantity": "reaction energy with all the products on the surface, from the layer and the gas apart", "eV": {"r²SCAN+rVV10": 0.6, "optB88-vdW": 0.45, "rev-vdW-DF2": 0.76}, "agreement": "The slab's 3 methods with dispersion agree on the sign, and span 0.31 eV, or 52% of r²SCAN+rVV10's value."}, {"quantity": "reaction energy with its last product in the gas, from the layer and the gas apart", "eV": {"r²SCAN+rVV10": 0.77, "optB88-vdW": 0.67, "rev-vdW-DF2": 0.9}, "agreement": "The slab's 3 methods with dispersion agree on the sign, and span 0.23 eV, or 30% of r²SCAN+rVV10's value."}], "states": [{"state": "the reaction's top", "energy_eV": 1.12, "lengths_Å": {"Mo241–O171": 3.26, "Mo241–C242": 3.24}, "height_of_its_Mo_above_the_undisturbed_layer's_highest_heavy_atom_Å": 3.1, "bonded_neighbours_Å": {"O171": "S170 1.45", "Mo241": "C252 1.93, C244 2.04, C246 2.05, C248 2.05, C250 2.05", "C242": "O243 1.13"}, "bader_charges_e": {"O171": -1.4, "Mo241": 1.41, "C242": 1.18}, "work_function_eV": 4.63, "dipole_e_Å": -2.13}, {"state": "the products on the surface", "energy_eV": 0.6, "lengths_Å": {"Mo241–O171": 2.45, "Mo241–C242": 5.32}, "height_of_its_Mo_above_the_undisturbed_layer's_highest_heavy_atom_Å": 2.4, "bonded_neighbours_Å": {"O171": "S170 1.46, Mo241 2.45", "Mo241": "C252 1.94, C248 2.04, C244 2.04, C250 2.05, C246 2.05, O171 2.45", "C242": "O243 1.13"}, "bader_charges_e": {"O171": -1.41, "Mo241": 1.44, "C242": 1.22}, "work_function_eV": 4.83, "dipole_e_Å": -2.33}, {"state": "the surface without what leaves", "energy_eV": 0.77, "lengths_Å": {"Mo241–O171": 2.45}, "height_of_its_Mo_above_the_undisturbed_layer's_highest_heavy_atom_Å": 2.4, "bonded_neighbours_Å": {"O171": "S170 1.46, Mo241 2.45", "Mo241": "C252 1.94, C244 2.04, C248 2.04, C246 2.05, C250 2.05, O171 2.45"}, "bader_charges_e": {"O171": -1.41, "Mo241": 1.44}, "work_function_eV": 4.83, "dipole_e_Å": -2.33}]}], "not_searched": ["The clean face's reaction Mo(CO)₆ → MoC₆O₆*, with new covalent bonds wasn't searched here."], "rates": {"celsius": [150, 250, 350], "gas_pressure_Pa": 10, "log10_collisions_with_a_site_per_second": [4.2, 4.2, 4.1], "the_whole_molecule": {"vibrations": "estimated", "entropy_of_adsorption_J_per_mol_K_at_250_C_and_1_bar": -162, "desorption": {"log10_rate_constant_per_second": {"r²SCAN+rVV10": ["at once", "at once", "at once"], "rev-vdW-DF2": ["at once", "at once", "at once"], "optB88-vdW": [12.2, 13.0, "at once"]}}, "log10_share_of_sites_taken_if_it_did_not_react": {"r²SCAN+rVV10": [-9.2, -9.9, -10.3], "rev-vdW-DF2": [-10.1, -10.6, -10.9], "optB88-vdW": [-8.0, -8.9, -9.4], "spread": [2.1, 1.7, 1.5]}}, "reactions": [{"equation": "Mo(CO)₆ → Mo(CO)₅* + CO*"}, {"equation": "[CH₃O₃S]* + Mo(CO)₆ → [CH₃O₃S]Mo(CO)₅* + CO, where the inhibitor's group is in square brackets", "vibrations": "estimated", "over_its_transition_state_from_the_bound_molecule": {"log10_prefactor_per_second_at_250_C": 11.9, "arrhenius_activation_energy_eV_at_250_C": {"r²SCAN+rVV10": 1.44, "rev-vdW-DF2": 1.48, "optB88-vdW": 1.38}, "log10_rate_constant_per_second": {"r²SCAN+rVV10": [-5.1, -1.9, 0.3], "rev-vdW-DF2": [-5.7, -2.3, 0.0], "optB88-vdW": [-4.5, -1.4, 0.8], "spread": [1.2, 0.9, 0.8]}}, "log10_reverse_rate_constant_per_second": {"r²SCAN+rVV10": [6.5, 7.7, 8.5], "rev-vdW-DF2": [6.9, 8.0, 8.7], "optB88-vdW": [6.5, 7.7, 8.5], "spread": [0.4, 0.3, 0.2]}, "desorption_of_its_by_product": "at once", "log10_chance_that_a_colliding_molecule_reacts_before_it_leaves": {"r²SCAN+rVV10": [-18.6, -15.9, -14.0], "rev-vdW-DF2": [-20.0, -17.0, -15.0], "optB88-vdW": [-16.7, -14.4, -12.8], "spread": [3.3, 2.6, 2.2]}, "log10_rate_per_site_per_second_if_it_were_the_only_reaction": {"r²SCAN+rVV10": [-14.4, -11.7, -9.9], "rev-vdW-DF2": [-15.8, -12.9, -10.9], "optB88-vdW": [-12.5, -10.3, -8.7], "spread": [3.3, 2.6, 2.2]}}]}}, "on_the_layer_with_one_molecule_missing": {"the_layer_alone": {"room_above_the_roomiest_site_Å": 2.6, "work_function_eV": 3.99, "dipole_e_Å": -1.49}, "binding": {"value": {"quantity": "adsorption energy of the whole precursor, which is negative where it binds", "eV": {"r²SCAN+rVV10": -0.85, "optB88-vdW": -0.99, "rev-vdW-DF2": -0.67}, "agreement": "The slab's 3 methods with dispersion agree on the sign, and span 0.32 eV, or 38% of r²SCAN+rVV10's value."}, "held_by": "no bond or hydrogen bond, going by distances", "shortest_distances_Å": {"its O to the face's Ti": 3.55}, "height_of_its_Mo_above_the_undisturbed_layer's_highest_heavy_atom_Å": 2.2, "bader_charge_of_the_bound_molecule_e": -0.02}, "reactions": [{"sort": "scission of its Mo–CO bond", "equation": "Mo(CO)₆ → Mo(CO)₅* + CO*"}, {"sort": "an attack at a lone pair of the inhibitor's O", "equation": "[CH₃O₃S]* + Mo(CO)₆ → [CH₃O₃S]Mo(CO)₅* + CO", "outcome": "DFT converged a saddle, which in the learned potential leads from the whole precursor to the products. On the way in between the inhibitors, the potential found no hump that lay above both its own top of the reaction and a level 1.1 eV under the gas.", "values": [{"quantity": "energy of the saddle, from the layer and the gas apart", "eV": {"r²SCAN+rVV10": 0.6, "optB88-vdW": 0.43, "rev-vdW-DF2": 0.77}, "agreement": "The slab's 3 methods with dispersion agree on the sign, and span 0.34 eV, or 57% of r²SCAN+rVV10's value."}, {"quantity": "barrier, from the bound precursor to the saddle", "eV": {"r²SCAN+rVV10": 1.46, "optB88-vdW": 1.42, "rev-vdW-DF2": 1.44}, "agreement": "The slab's 3 methods with dispersion span 0.04 eV, or 3% of r²SCAN+rVV10's value."}, {"quantity": "reaction energy with all the products on the surface, from the layer and the gas apart", "eV": {"r²SCAN+rVV10": -0.3, "optB88-vdW": -0.39, "rev-vdW-DF2": -0.07}, "agreement": "The slab's 3 methods with dispersion agree on the sign, and span 0.32 eV, or 107% of r²SCAN+rVV10's value."}, {"quantity": "reaction energy with its last product in the gas, from the layer and the gas apart", "eV": {"r²SCAN+rVV10": 0.62, "optB88-vdW": 0.52, "rev-vdW-DF2": 0.74}, "agreement": "The slab's 3 methods with dispersion agree on the sign, and span 0.22 eV, or 35% of r²SCAN+rVV10's value."}], "states": [{"state": "the reaction's top", "energy_eV": 0.6, "lengths_Å": {"Mo233–O163": 2.89, "Mo233–C234": 2.99}, "height_of_its_Mo_above_the_undisturbed_layer's_highest_heavy_atom_Å": 2.3, "bonded_neighbours_Å": {"O163": "S162 1.45", "Mo233": "C244 1.93, C236 2.03, C238 2.04, C242 2.05, C240 2.05", "C234": "O235 1.13"}, "bader_charges_e": {"O163": -1.41, "Mo233": 1.44, "C234": 1.2}, "work_function_eV": 4.68, "dipole_e_Å": -2.17}, {"state": "the products on the surface", "energy_eV": -0.3, "lengths_Å": {"Mo233–O163": 2.38, "Mo233–C234": 5.38}, "height_of_its_Mo_above_the_undisturbed_layer's_highest_heavy_atom_Å": 2.1, "bonded_neighbours_Å": {"O163": "S162 1.46, Mo233 2.38", "Mo233": "C244 1.95, C236 2.04, C238 2.04, C242 2.05, C240 2.05, O163 2.38", "C234": "O235 1.13, Ti137 2.22"}, "bader_charges_e": {"O163": -1.41, "Mo233": 1.46, "C234": 1.07}, "work_function_eV": 4.83, "dipole_e_Å": -2.32}, {"state": "the surface without what leaves", "energy_eV": 0.62, "lengths_Å": {"Mo233–O163": 2.36}, "height_of_its_Mo_above_the_undisturbed_layer's_highest_heavy_atom_Å": 2.1, "bonded_neighbours_Å": {"O163": "S162 1.46, Mo233 2.36", "Mo233": "C244 1.95, C236 2.03, C238 2.04, C240 2.05, C242 2.05, O163 2.36"}, "bader_charges_e": {"O163": -1.42, "Mo233": 1.47}, "work_function_eV": 4.81, "dipole_e_Å": -2.29}], "positions_Å": {"the reaction's top": "S162 1.21 7.41 15.26; O163 0.63 8.43 16.13; Mo233 -0.74 8.17 18.66; C234 -2.05 7.88 15.99; O235 -2.57 8.51 15.20; C236 -2.45 9.26 18.51; O237 -3.41 9.90 18.53; C238 0.36 9.87 18.82; O239 0.99 10.81 19.04; C240 -1.82 6.42 18.75; O241 -2.42 5.46 18.93; C242 0.96 7.15 19.18; O243 1.88 6.63 19.62; C244 -1.04 8.31 20.56; O245 -1.23 8.39 21.70"}}], "not_searched": ["The clean face's reaction Mo(CO)₆ → MoC₆O₆*, with new covalent bonds wasn't searched here."], "rates": {"celsius": [150, 250, 350], "gas_pressure_Pa": 10, "log10_collisions_with_a_site_per_second": [4.2, 4.2, 4.1], "the_whole_molecule": {"vibrations": "estimated", "entropy_of_adsorption_J_per_mol_K_at_250_C_and_1_bar": -162, "desorption": {"log10_prefactor_per_second_at_250_C": 16.4, "arrhenius_activation_energy_eV_at_250_C": {"r²SCAN+rVV10": 0.74, "rev-vdW-DF2": 0.56, "optB88-vdW": 0.88}, "log10_rate_constant_per_second": {"r²SCAN+rVV10": [7.6, 9.3, 10.4], "rev-vdW-DF2": [9.8, 11.1, 11.9], "optB88-vdW": [6.0, 8.0, 9.3], "spread": [3.8, 3.1, 2.6]}}, "log10_share_of_sites_taken_if_it_did_not_react": {"r²SCAN+rVV10": [-3.4, -5.2, -6.3], "rev-vdW-DF2": [-5.6, -6.9, -7.8], "optB88-vdW": [-1.8, -3.8, -5.2], "spread": [3.8, 3.1, 2.6]}}, "reactions": [{"equation": "Mo(CO)₆ → Mo(CO)₅* + CO*"}, {"equation": "[CH₃O₃S]* + Mo(CO)₆ → [CH₃O₃S]Mo(CO)₅* + CO, where the inhibitor's group is in square brackets", "vibrations": "estimated", "over_its_transition_state_from_the_bound_molecule": {"log10_prefactor_per_second_at_250_C": 11.8, "arrhenius_activation_energy_eV_at_250_C": {"r²SCAN+rVV10": 1.4, "rev-vdW-DF2": 1.39, "optB88-vdW": 1.37}, "log10_rate_constant_per_second": {"r²SCAN+rVV10": [-4.9, -1.7, 0.5], "rev-vdW-DF2": [-4.7, -1.6, 0.6], "optB88-vdW": [-4.4, -1.3, 0.8], "spread": [0.5, 0.4, 0.3]}}, "log10_reverse_rate_constant_per_second": {"r²SCAN+rVV10": [2.4, 4.4, 5.8], "rev-vdW-DF2": [3.1, 5.0, 6.3], "optB88-vdW": [3.4, 5.2, 6.5], "spread": [1.0, 0.8, 0.7]}, "desorption_of_its_by_product": {"log10_prefactor_per_second_at_250_C": 15.2, "arrhenius_activation_energy_eV_at_250_C": {"r²SCAN+rVV10": 0.81, "rev-vdW-DF2": 0.71, "optB88-vdW": 0.81}, "log10_rate_constant_per_second": {"r²SCAN+rVV10": [5.5, 7.4, 8.6], "rev-vdW-DF2": [6.7, 8.3, 9.4], "optB88-vdW": [5.6, 7.5, 8.7], "spread": [1.2, 0.9, 0.8]}}, "log10_chance_that_a_colliding_molecule_reacts_before_it_leaves": {"r²SCAN+rVV10": [-12.5, -11.0, -10.0], "rev-vdW-DF2": [-14.5, -12.6, -11.3], "optB88-vdW": [-10.4, -9.3, -8.5], "spread": [4.1, 3.3, 2.8]}, "log10_rate_per_site_per_second_if_it_were_the_only_reaction": {"r²SCAN+rVV10": [-8.3, -6.9, -5.9], "rev-vdW-DF2": [-10.3, -8.5, -7.2], "optB88-vdW": [-6.2, -5.2, -4.4], "spread": [4.1, 3.3, 2.8]}}]}}, "run_times": ["annealing of the layer with the learned potential PET-MAD and D3(BJ), 2 runs (232 to 240 atoms): 387 to 442 s each on 16 vCPUs (AMD EPYC, Intel Xeon).", "search for the precursor's poses on the layer with the learned potential PET-MAD and D3(BJ), 2 runs (245 to 253 atoms): 610 to 1,986 s each on 16 vCPUs (AMD EPYC, Intel Xeon).", "search for the precursor's reaction in the layer with the learned potential PET-MAD and D3(BJ), 4 runs (245 to 253 atoms): 2,676 to 4,260 s each on 16 vCPUs (AMD EPYC, Intel Xeon).", "r²SCAN+rVV10 relaxation of a molecule in the DFT code, with the learned potential PET-MAD choosing the steps, 2 runs (2 to 13 atoms): 14 to 85 s each on 8 vCPUs (AMD EPYC).", "r²SCAN+rVV10 single point of a molecule in the DFT code, with a search for lower electronic states, 2 runs (2 to 13 atoms): 18 to 46 s each on 8 vCPUs (AMD EPYC).", "r²SCAN+rVV10 relaxation, with the learned potential PET-MAD choosing the steps, 9 runs (243 to 253 atoms): 282 to 1,338 s each on 32 vCPUs (AMD EPYC, Intel Xeon).", "anneals by molecular dynamics, and relaxations with a learned potential, and not DFT, 4 runs (245 to 253 atoms): 116 to 206 s each on one shared H100.", "r²SCAN+rVV10 single point, with a search for lower electronic states, 13 runs (232 to 253 atoms): 721 to 2,763 s each on 32 vCPUs (AMD EPYC, Intel Xeon).", "r²SCAN+rVV10 relaxation, with the learned potential PET-MAD choosing the steps, 2 runs (232 to 240 atoms): 99 to 443 s each on 16 vCPUs (AMD EPYC, Intel Xeon).", "r²SCAN+rVV10 held relaxation, with the learned potential PET-MAD choosing the steps, 2 runs (245 to 253 atoms): 270 to 316 s each on 32 vCPUs (AMD EPYC).", "r²SCAN+rVV10 search for a saddle in the DFT code, with the learned potential PET-MAD choosing the steps, 2 runs (245 to 253 atoms): 380 to 446 s each on 32 vCPUs (AMD EPYC).", "rev-vdW-DF2 single point, with a search for lower electronic states, 13 runs (232 to 253 atoms): 253 to 916 s each on 32 vCPUs (AMD EPYC, Intel Xeon).", "optB88-vdW single point, with a search for lower electronic states, 13 runs (232 to 253 atoms): 334 to 1,762 s each on 32 vCPUs (AMD EPYC, Intel Xeon).", "rev-vdW-DF2 single point of a molecule in the DFT code, with a search for lower electronic states, 2 runs (2 to 13 atoms): 12 to 25 s each on 8 vCPUs (AMD EPYC).", "optB88-vdW single point of a molecule in the DFT code, with a search for lower electronic states, 2 runs (2 to 13 atoms): 10 to 25 s each on 8 vCPUs (AMD EPYC)."]}